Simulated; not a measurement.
{"formula": "MgTe", "space_group": "F-43m", "property": "electronic permittivity and Born charges", "method": {"name": "HSE06 perturbation theory, with the ions held, on the structure from r²SCAN+rVV10", "program": "dft", "known_error": "In our tests of HSE06 on 19 crystals without moments, the electronic permittivity was typically 2% from the measured one, and at worst 35% too low."}, "notes": ["The indices and the reflectance, at normal incidence, hold well below the gap and above the vibrations, and the polarisability is by Clausius and Mossotti's relation.", "The structure's stability wasn't tested in HSE06.", "The values leave out spin–orbit coupling.", "The remaining notes are on the crystal's structure and ground state.", "The gap in r²SCAN+rVV10 is typically 20 to 30% too narrow, by our tests.", "With spin–orbit coupling a gap in r²SCAN+rVV10 is usually too narrow, so it needn't be nearer the real one than the gap without."], "structure": {"cell": {"a": 6.441}, "sites": [["Mg", "4a", 0, 0, 0], ["Te", "4c", 0.25, 0.25, 0.25]], "relaxed_in": "r²SCAN+rVV10", "starting_structure": "a calculated one from the Open Quantum Materials Database"}, "values": {"electronic_permittivity": 4.99, "refractive_index": 2.23, "principal_refractive_indices": [2.233, 2.233, 2.233], "birefringence": 0.0, "reflectance_below_the_gap": 0.146, "electronic_polarisability_Å3_per_formula_unit": 9.1, "electronic_permittivity_tensor": [[4.99, 0, 0], [0, 4.99, 0], [0, 0, 4.99]], "born_charges_e": [{"site": "Mg", "mean": 1.92}, {"site": "Te", "mean": -1.92}]}, "ground_state": {"method": "r²SCAN+rVV10", "program": "dft", "energy_above_hull_meV_per_atom": 0, "magnetic_order": "none"}, "run_times": {"this_property": ["HSE06 single point (2 atoms, 4×4×4 k-mesh): 5 s on 16 vCPUs (Intel Xeon).", "HSE06 DFPT permittivity and Born charges with their ground state (2 atoms, 4×4×4 k-mesh, 4×4×4 k-mesh for the field's response in a reduced basis, 3×3×3 k-mesh for the exact exchange in that response): 48 s on 16 vCPUs (AMD EPYC).", "Together these used 14 vCPU-minutes."]}}